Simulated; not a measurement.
{"formula": "CsInGe", "space_group": "P4/nmm", "property": "relaxed structure and formation energy", "method": {"name": "r²SCAN", "program": "dft", "known_error": "On alloys and other crystals with few anions or none in our tests, it missed measured formation enthalpies by 0.05 eV per atom and volumes by 1.5% on average. Its competing phases and elements may have used any of our builds. Put on one zero, their energies agreed within 0.13 meV per atom in nine of ten, but about one magnetic run in fifty ended in another state."}, "notes": ["A learned potential took the relaxation's first steps, and DFT finished it. No distortion of lower symmetry was looked for, except any that an order of spins or orbitals brings, so the crystal may be unstable against one.", "The hull is built from a list of measured and predicted phases of these elements, in the same method. Most of those were relaxed by a learned potential and then loosely by DFT, which in a few left the potential's cell as it was.", "The states at the Fermi level are averaged over about 0.1 eV.", "The formation energy is relative to bcc Cs, tetragonal In and diamond Ge.", "Our list of phases has no other structure of this formula, so none was compared."], "structure": {"origin_choice": 2, "cell": {"a": 4.708, "c": 9.101}, "sites": [["Cs", "2c", 0.25, 0.25, 0.3465], ["In", "2a", 0.75, 0.25, 0], ["Ge", "2c", 0.25, 0.25, 0.8189]], "relaxed_in": "r²SCAN", "before_relaxation": {"source": "a calculated one from the Alexandria database", "space_group": "P4/nmm", "origin_choice": 2, "cell": {"a": 4.75, "c": 9.308}, "sites": [["Cs", "2c", 0.25, 0.25, 0.3396], ["In", "2a", 0.75, 0.25, 0], ["Ge", "2c", 0.25, 0.25, 0.8185]]}}, "values": {"formation_energy_eV_per_atom": -0.242, "energy_above_hull_meV_per_atom": 37, "cohesive_energy_eV_per_atom": 2.56, "band_gap_eV": 0.0, "states_at_fermi_level_per_eV_per_atom": 0.18, "unenhanced_sommerfeld_coefficient_mJ_per_K2_per_mol_of_atoms": 0.43, "density_g_per_cm3": 5.27, "volume_Å3_per_atom": 33.62, "magnetic_order": "none", "dimensions_of_bonding": 3, "is_polar": false, "nearest_neighbours_Å": {"In–Ge": 2.87, "Cs–Ge": 3.65}, "neighbours": {"Cs": "5 Ge (4 at 3.65 and 1 at 4.30 Å), 4 In at 3.94 Å and 4 Cs at 4.35 Å [1 more Ge at 4.80 Å]", "In": "4 Ge at 2.87 Å, 4 In at 3.33 Å and 4 Cs at 3.94 Å", "Ge": "4 In at 2.87 Å and 5 Cs (4 at 3.65 and 1 at 4.30 Å) [1 more Cs at 4.80 Å]"}, "lowest_mixture_of_other_formulas": [{"formula": "CsIn3", "space_group": "I-4m2", "share_of_atoms": 0.418, "formation_energy_eV_per_atom": -0.283, "structure_is_from": "the Materials Project"}, {"formula": "CsGe", "space_group": "P-43n", "share_of_atoms": 0.405, "formation_energy_eV_per_atom": -0.318, "structure_is_from": "the Materials Project"}, {"formula": "Cs4In3Ge20", "space_group": "Pm-3n", "share_of_atoms": 0.176, "formation_energy_eV_per_atom": -0.181, "structure_is_by_analogy": true}], "energy_above_that_mixture_meV_per_atom": 37}, "notes_on_the_results": {"notes": ["The relaxed crystal is itself among the listed phases, one from Alexandria.", "No moments survive from a start with parallel spins.", "It has no gap, as the valence and conduction bands overlap, by at least 0.62 eV."]}, "run_times": {"relaxation_and_ground_state": ["The learned potential PET-MAD, first guess at the structure, which DFT may not use (6 atoms): 17 s on 4 vCPUs (AMD EPYC).", "r²SCAN single point, 4 runs (6 atoms): from 11 s (192 k-points, light settings) to 16 s (192 k-points, spin-polarised, light settings) on 4 vCPUs (Intel Xeon), summing to 53 s.", "r²SCAN relaxation (6 atoms, 192 k-points, 5 steps): 17 s on 4 vCPUs (Intel Xeon).", "r²SCAN single point with band energies, 3 runs (6 atoms, 216 k-points): from 15 s (bands at 15 k-points) to 21 s (bands at 121 k-points) on 4 vCPUs (Intel Xeon), summing to 52 s.", "r²SCAN single point with band energies (6 atoms, 216 k-points, bands at 365 k-points): 12 s on 16 vCPUs (Intel Xeon).", "Together these used 12 vCPU-minutes."]}}